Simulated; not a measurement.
{"formula": "K3Cr2Br9", "space_group": "P6_3/m", "property": "orbital make-up of the electronic states", "method": {"name": "r²SCAN+U+rVV10 (U = 1 eV on Cr), with Löwdin's projections of the states", "program": "our DFT code", "known_error": "In our tests on eleven compounds of Cr to Ni, VASP's U, which acts on other orbitals than our DFT code's, gave the d states 1 to 9 points more of the valence edge, in one made the lowest empty state another band's, and moved the d states' centre up by up to 0.4 eV and the anion's p down by up to 0.6 in the five where those were compared, while another choice of orbitals often changes a share by 10 to 60% of itself."}, "notes": ["Our DFT code projects the states on free atoms' orbitals, made orthogonal by Löwdin's method, and our own script averages over energy, so counts and shares are approximate.", "A shell's centre is the mean energy of the middle 80% of its filled states, over all its element's atoms, and its marks are the means around their 10% and 90% points. Its count includes its share of the bonds, so a formally empty shell has one too.", "Energies are from the valence-band top, and states are counted down to −17 eV. A shell may have gaps between its marks, so its centre is a mean and needn't be a level. Weight in a distant band can pull a mark far out, and the centre too.", "The U lowers the filled states of the shell that it acts on and raises the empty ones, so these figures depend on its size.", "The shares of the highest filled and the lowest empty state are means over any states that are degenerate with them. Those within 0.3 eV can differ, since a flatter band nearby can outweigh that state.", "The rest of the states lies in shells that aren't named, such as most elements' outer s, or in no orbital, as between the atoms. Most metals' empty p shells aren't projected on, so their neighbours' counts and shares take in part of that weight.", "These states are calculated without spin–orbit coupling, which would split Br 4p.", "The remaining notes are on the crystal's structure and ground state.", "In our tests on five chlorides and bromides, the gap in r²SCAN with a U was up to 1.5 eV too narrow.", "r²SCAN+U+rVV10 can choose the wrong magnetic order, or give one to a crystal that really has none."], "caution": "The crystal's structure or ground state is in some doubt; see the notes after the results.", "values": {"filled_shells": {"K 3p": {"electrons_per_atom": 6.0, "centre_eV": -12.24, "lower_mark_eV": -12.4, "upper_mark_eV": -12.2}, "Cr 3d": {"electrons_per_atom": 4.6, "centre_eV": -2.09, "lower_mark_eV": -4.1, "upper_mark_eV": -0.5}, "Br 4p": {"electrons_per_atom": 5.5, "centre_eV": -1.61, "lower_mark_eV": -3.3, "upper_mark_eV": -0.3}}, "shares_within_0.3_eV_of_the_valence_band_top_percent": {"Br 4p": 93, "Cr 3d": 6, "the rest": 1}, "shares_within_0.3_eV_of_the_conduction_band_bottom_percent": {"Cr 3d": 57, "Br 4p": 38, "the rest": 5}, "shares_of_the_highest_filled_state_percent": {"Br 4p": 99, "the rest": 1}, "shares_of_the_lowest_empty_state_percent": {"Cr 3d": 61, "Br 4p": 33, "the rest": 6}}, "structure": {"cell": {"a": 7.231, "c": 18.317}, "sites": [["K", "2a", 0, 0, 0.25], ["K", "4f", "1/3", "2/3", 0.0608], ["Cr", "4f", "1/3", "2/3", 0.6612], ["Br", "6h", 0.4748, 0.015, 0.25], ["Br", "12i", 0.1326, 0.3409, 0.5885]], "relaxed_in": "r²SCAN+U+rVV10 (U = 1 eV on Cr)", "starting_structure": "a guess, made by putting other elements into another crystal's structure, and relaxing or resizing it with learned potentials"}, "ground_state": {"method": "r²SCAN+U+rVV10", "program": "our DFT code", "energy_above_hull_meV_per_atom": 0, "magnetic_order": "antiferromagnetic"}, "notes_on_the_results": {"notes": ["The highest energy at which K 3p holds most of the states is −12.10 eV, and the next band begins 7.55 eV above that.", "The remaining notes are on the crystal's structure and ground state.", "In its magnetic order, a distortion shifts atoms by up to 0.01 Å, which is averaged out in the structure that is given."]}, "run_times": {"this_property": ["Our DFT code, r²SCAN+U+rVV10 single point with density of states (56 atoms, 36 k-points, 120-point k-mesh for the density of states, spin-polarised): 16 min on 16 vCPUs (Intel Xeon)."]}}